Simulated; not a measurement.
{"formula": "Sc2MgNbC", "space_group": "P4/mmm", "property": "plasma frequency and Fermi velocity", "method": {"name": "r²SCAN", "program": "The DFT code and BoltzTraP2 26.3.1", "known_error": "In our tests on 28 metals, its plasma frequencies missed the measured ones by 13% in the median and were mostly too high, most of all in the magnets Fe and FeSn, at 1.7 and 2.6 times the measured."}, "notes": ["BoltzTraP2 interpolated the bands from 216 irreducible k-points. The sums over the Fermi surface are at 300 K, without spin–orbit coupling. The plasma frequency is Drude's, unscreened. All electrons are taken to have one mean free path λ, which isn't calculated. Correlations that make electrons heavier are left out."], "values": {"plasma_frequency_eV": 3.23, "rms_fermi_velocity_1e5_m_per_s": 3.82, "resistivity_times_mean_free_path_1e-16_ohm_m2": 19.1, "lowest_plasma_frequency_eV": 2.51, "highest_plasma_frequency_eV": 4.32, "resistivity_times_mean_free_path_along_best_axis_1e-16_ohm_m2": 11.5, "resistivity_times_mean_free_path_along_worst_axis_1e-16_ohm_m2": 28.5}, "structure": {"cell": {"a": 4.539, "c": 4.403}, "sites": [["Sc", "2e", 0, 0.5, 0.5], ["Mg", "1a", 0, 0, 0], ["Nb", "1c", 0.5, 0.5, 0], ["C", "1d", 0.5, 0.5, 0.5]], "relaxed_in": "r²SCAN", "starting_structure": "a calculated one from the Alexandria database"}, "ground_state": {"method": "r²SCAN", "program": "dft", "energy_above_hull_meV_per_atom": 93, "magnetic_order": "none"}, "notes_on_the_results": {"notes": ["The plasma frequency is 2.51 eV in the ab plane and 4.32 along c, with a root mean square of 3.23. On their own k-mesh, these sums have 0.50 states per eV and atom at the Fermi level.", "The resistivity times λ is 28.5 × 10⁻¹⁶ Ω m² in the ab plane and 11.5 along c, with a harmonic mean of 19.1."]}, "run_times": {"this_property": ["r²SCAN single point with band energies, 3 runs (5 atoms, 490 k-points): from 11 s (bands at 96 k-points) to 32 s (bands at 320 k-points) on 4 vCPUs (Intel Xeon), summing to 58 s.", "BoltzTraP2, band interpolation and Boltzmann transport, 2 runs (5 atoms, 5 bands): 5 s (96 irreducible k-points) and 5 s (216 irreducible k-points) on 4 vCPUs (AMD EPYC).", "Together these used 4.5 vCPU-minutes."]}}